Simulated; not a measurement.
{"reaction": "[RuO(H₂O)₅]²⁺ + e⁻ ⇌ [Ru(OH)₂(H₂O)₄]⁺", "what": "Reduction of Ru(IV) with only water's ligands, at a net charge of +2, to Ru(III), with no proton", "about": "An equilibrium in water at 25 °C and infinite dilution, of the sort that decides what wet etches, cleans and polishes dissolve and keep in solution. A complex here has one central atom, and is given in its lowest form found, with whatever number of bound waters that has. Ions and ligands are crossed to fill series, so many of these species would really precipitate, polymerise or react further, or form too slowly to be seen, and none of that is considered.", "series": ["Reduction of M(IV) with only water's ligands, at a net charge of +2, to M(III), with no proton", "Reduction of Ru(IV) with only water's ligands, at a net charge of q, to Ru(III), with no proton"], "method": {"solvent": "There are two models of the water, both inside a continuum. The fuller one gives each solute 12 explicit outer waters, beyond any that are bound to its centre. The other has no outer waters. The continuum has no hydrogen bonds, and hydrates small or highly charged ions too weakly, so without outer waters a reaction that neutralises charge is often too favourable by many powers of ten.", "structures": "The learned potential OrbMol-v2, with a cheap continuum and corrections from DFT, searched the number of bound waters, the donors, the protons' places, the shape and the conformation. The lowest forms were then relaxed in B3LYP-D4 by PySCF, in C-PCM water with SMD's radii, with def2-SVP on H to F, def2-TZVP on heavier atoms (less the main groups' f functions), and diffuse functions on N, chalcogens and halogens. They were ranked by their free energy in ωB97M-V, the main method, less 8 kJ/mol for each bound water, which is our estimate of its gain from outer waters. The lowest was given outer waters, as were any close second and any likely form with one or two more bound waters, which may last only among outer ones. The lowest of those was then taken, by that method and the potential's vibrations, or by DFT's own where those were in doubt. It's used in every method. The model with no outer waters uses the form from which that cluster was begun, which needn't be its own lowest. Except under its clusters, a species is described below as it is with no outer waters.", "outer_waters": "The learned potential searched about 250 arrangements of the outer waters on that form, and B3LYP-D4 relaxed the whole of the likeliest cluster in which the solute keeps its protons and ligands. Its vibrations are from one-sided differences of DFT's forces, less the potential's estimate of their anharmonic error. A solute X has the chemical potential of X(H₂O)₁₂, less that of (H₂O)₁₂ at a twelfth of the liquid's concentration. One minimum so stands for the liquid's many arrangements. Bound waters may come off as it relaxes, which leaves more than 12 outer ones, and those further ones are subtracted at water's own chemical potential. The solute's conformation isn't searched again among the waters, so it may keep an inner hydrogen bond that they would really open. A free ligand, or an ion with only water's ligands, usually has the mean of two or three independent searches. Any CCSD(T) value with outer waters is ωB97M-V's, plus what CCSD(T) changes in the reaction without them, in which each proton is for this counted as H₃O⁺ less H₂O. There is none if a species has another form among the waters.", "free_energies": "All methods share the terms for nuclear motion: a rigid rotor with B3LYP-D4's unscaled harmonic vibrations, from differences of its forces, with Grimme's free-rotor entropy for modes under about 100 cm⁻¹. Small imaginary wavenumbers, which waters' nearly free turns often give, count as real. The terms include the spin's multiplicity and the symmetry number, which for a complex and its clusters is that of its donors on the nearest ideal polyhedron, halved if it's chiral and its ligand isn't. A linear complex has the whole molecule's, if that is larger. Other forms, conformers and orbital degeneracy aren't counted. Solutes are at 1 mol/L, and water is the pure liquid.", "energies": "Final energies are single points by PySCF, in the def2-TZVPD basis with density fitting, in SMD's continuum of water at 25 °C, with SMD18's radii for Br and I and at least 2 Å for each metal. Elements past Kr have def2's scalar-relativistic core potentials, and there is no other relativity, no spin–orbit coupling and no counterpoise correction. The second continuum is C-PCM, with 1.2 times the van der Waals radii (1.32 Å for H, and at least 2.4 Å for metals) and no surface tensions. The values in a vacuum are on the same structures. There most ions with two or more negative charges don't bind their last electrons, which only the basis holds in. ωB97M-V was repeated in def2-QZVPPD, as a check of the basis. Psi4 repeated ωB97M-V as a second code, with PCMSolver's IEF-PCM on the same spheres, in the median of five tilings. It began from PySCF's orbitals in a small basis, and took from PySCF SMD's surface tensions and any core potentials' integrals. Open shells are unrestricted. Several fillings of the centre's open shell were tried where its levels lie close. ", "water": "With outer waters, a water molecule's chemical potential is the step from (H₂O)₁₂ to (H₂O)₁₃, by the means of about 16 searches of each. Without them, it's that of one molecule in the continuum, at 55.34 mol/L.", "protons": "With outer waters, the proton's chemical potential is calculated, as the step from (H₂O)₁₂ to H⁺(H₂O)₁₂. Without them it isn't calculated: its hydration free energy is −1112.5 kJ/mol, which Tissandier and colleagues derived from measurements (as given by Kelly, Cramer and Truhlar, J. Phys. Chem. B 111, 408).", "electrons": "The electron is at the standard hydrogen electrode, with H₂ gas at 1 bar calculated in the same method.", "properties": "Charges, spins and Wiberg's bond orders are of ωB97M-V's orbitals in SMD, in intrinsic atomic orbitals that are built on the free atoms' Hartree–Fock orbitals. The frontier levels are that calculation's too, where the lowest empty one is often a diffuse state, and the dipole is about the centre of mass.", "tests": "Of 464 species that were searched again with twice the starts, 13 came out over 14 kJ/mol lower with outer waters, which is 2.5 powers of ten in a constant, and 13 as much higher. The largest fall was 25 kJ/mol. Of 925 searches of outer waters on ions that had several, 1 ended over 25 kJ/mol above their middle one, or the lower of two. Such a stray is left out, but wouldn't be noticed in a complex with a ligand, which nearly always has only one. In 189 reactions with no outer waters, ωB97M-V/def2-QZVPPD was 2.9 kJ/mol from the main method on average (4.2% of their free energies' mean size). In 189 reactions with no outer waters, ωB97M-V by Psi4 was 0.9 kJ/mol from the main method on average (1.3% of their free energies' mean size).", "runs": "The runs below include those on rival forms, whose warnings needn't apply to the forms that are used."}, "results": [{"model": "with 12 outer waters", "equation": "[RuO(H₂O)₅]²⁺ + e⁻ ⇌ [Ru(OH)₂(H₂O)₄]⁺", "known_error": "Against 76 potentials that were measured, or follow from measured constants, ωB97M-V's values with 12 outer waters were 0.20 V off on average (34% of their mean size), with a mean error of +0.12. The other methods' average misses were: PBE0-D3(BJ) 0.19, r²SCAN-D4 0.31, CCSD(T) 0.08 (on 12). Between like-charged cases that differ only in the ion or the ligand, the 104 changes were off by 35% of their measured mean size, and 96% of the 83 of 0.2 V or more had the right sign. Within one oxidation state, the 46 changes were off by 14% of their measured mean size, and 100% of the 35 of 0.2 V or more had the right sign. The check of ωB97M-V, whose marks were 0.3 V, 50% and 85%, was passed. For the 13 with this case's charges, the mean error was +0.08, with a standard deviation of 0.17. For the 47 with only water's ligands, the mean error was +0.14, with a standard deviation of 0.27. Too few have this ion to give an error for those.", "scatter": "Independent searches of one solute's outer waters scatter by about 6 kJ/mol, which here is a standard deviation of about 0.05 in the value.", "standard potential against the hydrogen electrode, in V": {"ωB97M-V": 1.09, "PBE0-D3(BJ)": 0.93, "r²SCAN-D4": 0.62}, "agreement": "The 3 methods agree in sign, and span 0.47, or 43% of ωB97M-V's value. They share the structures and the model of the water, whose errors aren't in that spread."}, {"model": "with no outer waters", "equation": "[RuO(H₂O)₅]²⁺ + e⁻ ⇌ [Ru(OH)₂(H₂O)₄]⁺", "known_error": "Against 76 potentials that were measured, or follow from measured constants, ωB97M-V's values with no outer waters were 0.47 V off on average (83% of their mean size), with a mean error of +0.43. The other methods' average misses were: PBE0-D3(BJ) 0.36, r²SCAN-D4 0.27, LC-ωPBE-D3(BJ) 0.44, CCSD(T) 0.29 (on 12). Between like-charged cases that differ only in the ion or the ligand, the 104 changes were off by 29% of their measured mean size, and 99% of the 83 of 0.2 V or more had the right sign. Within one oxidation state, the 46 changes were off by 18% of their measured mean size, and 100% of the 35 of 0.2 V or more had the right sign. The check of ωB97M-V, whose marks were 0.3 V, 50% and 85%, was missed. For the 13 with this case's charges, the mean error was +0.54, with a standard deviation of 0.17. For the 47 with only water's ligands, the mean error was +0.43, with a standard deviation of 0.37. Too few have this ion to give an error for those.", "standard potential against the hydrogen electrode, in V": {"ωB97M-V": 1.35, "PBE0-D3(BJ)": 0.99, "r²SCAN-D4": 0.73, "LC-ωPBE-D3(BJ)": 1.14}, "agreement": "The 4 methods agree in sign, and span 0.62, or 46% of ωB97M-V's value. They share the structures and the model of the water, whose errors aren't in that spread.", "in_another_continuum": {"ωB97M-V in C-PCM": 1.68}, "repeats": {"ωB97M-V": 1.349, "ωB97M-V/def2-QZVPPD": 1.3, "ωB97M-V by Psi4": 1.359}}], "free_energy's_parts_kJ_per_mol, with H₂ as the reductant": {"ωB97M-V energy in a vacuum": 333.2, "ωB97M-V SMD solvation": 675.1, "the protons' cited hydration": -1112.5, "B3LYP-D4 nuclear motion, with spin and symmetry": -25.9, "total with no outer waters": -130.2, "ωB97M-V change to the model with outer waters": 24.9, "total with 12 outer waters": -105.2}, "species": [{"species": "[RuO(H₂O)₅]²⁺", "spin": "triplet", "spins_tried": ["triplet", "singlet"], "ωB97M-V_⟨S²⟩": 2.01, "coordination_number": 6, "shape": "octahedral", "opposite_each_other": ["H₂O and H₂O", "H₂O and H₂O", "H₂O and O"], "bonds_to_the_centre": [{"donor": "O", "B3LYP-D4_lengths_Å": [1.739], "ωB97M-V_bond_orders": [1.69]}, {"donor": "H₂O", "B3LYP-D4_lengths_Å": [2.076, 2.076, 2.078, 2.091, 2.196], "ωB97M-V_bond_orders": [0.34, 0.34, 0.34, 0.34, 0.2]}], "ωB97M-V_charges_e": {"Ru": 1.47, "O": -0.54, "H₂O, on average": 0.21}, "ωB97M-V_spin_on_the_centre": 1.12, "most_positive_proton": {"on": "O", "ωB97M-V_charge_e": 0.452, "B3LYP-D4_bond_length_Å": 0.975}, "ωB97M-V_levels_eV": {"highest filled": -9.931, "lowest empty": -0.83}, "ωB97M-V_dipole_D": 15.34, "ωB97M-V_SMD_solvation_energy_kJ_per_mol": -1058.1, "B3LYP-D4_zero_point_energy_kJ_per_mol": 345.3, "symmetry_number": 4, "searched": {"relaxations by the learned potential": 660, "constitutions ranked by DFT": 24, "forms that DFT began to relax": 22}, "other_forms": [{"form": "[Ru(OH)₂(H₂O)₄]²⁺", "spin": "singlet", "shape": "octahedral", "donors": {"H₂O": 4, "OH": 2}, "free_energy_above_it_with_no_outer_waters_kJ_per_mol": {"ωB97M-V": 20.2, "PBE0-D3(BJ)": 24.0, "r²SCAN-D4": 16.7, "LC-ωPBE-D3(BJ)": 29.3}}], "B3LYP-D4_harmonic_wavenumbers_cm⁻¹": "88 108 116 130 143 152 175 180 196 212 221 233 260 268 341 425 429 431 439 465 567 577 597 644 654 781 818 858 885 888 1582 1597 1603 1606 1637 3698 3698 3701 3704 3729 3768 3772 3773 3774 3804", "B3LYP-D4_atoms_Å": "Ru 0.000 0.000 0.000; O 0.917 0.418 1.417; O -1.756 0.720 0.876; O 1.674 -0.722 -0.996; O -1.230 -0.487 -1.753; O -0.397 -1.909 0.711; O 0.283 1.875 -0.845; H -2.001 0.263 1.702; H -2.530 0.640 0.288; H 1.600 -1.645 -1.302; H 1.950 -0.200 -1.772; H -1.317 -1.431 -1.968; H -0.984 -0.043 -2.582; H -0.056 -2.637 0.161; H -1.343 -2.094 0.859; H 0.700 1.879 -1.726; H -0.525 2.414 -0.918", "its_clusters_with_outer_waters": [{"hydrogen_bonds_given_to_the_outer_waters": 10, "hydrogen_bonds_taken_from_them": 1, "ωB97M-V_charge_on_them_e": 0.78, "B3LYP-D4_bonds_to_the_centre_Å": {"O": [1.746], "H₂O": [2.077, 2.08, 2.082, 2.084, 2.206]}, "ωB97M-V_chemical_potential_less_that_with_no_outer_waters_kJ_per_mol": -70.3}, {"hydrogen_bonds_given_to_the_outer_waters": 10, "hydrogen_bonds_taken_from_them": 2, "ωB97M-V_charge_on_them_e": 0.77, "B3LYP-D4_bonds_to_the_centre_Å": {"O": [1.747], "H₂O": [2.081, 2.082, 2.084, 2.084, 2.198]}, "ωB97M-V_chemical_potential_less_that_with_no_outer_waters_kJ_per_mol": -72.7}, {"hydrogen_bonds_given_to_the_outer_waters": 10, "hydrogen_bonds_taken_from_them": 1, "ωB97M-V_charge_on_them_e": 0.75, "B3LYP-D4_bonds_to_the_centre_Å": {"O": [1.746], "H₂O": [2.072, 2.078, 2.081, 2.096, 2.2]}, "ωB97M-V_chemical_potential_less_that_with_no_outer_waters_kJ_per_mol": -65.3}], "the_first_cluster's_B3LYP-D4_atoms_Å": "Ru 0.000 0.000 0.000; O 1.363 0.893 0.626; O -1.303 0.937 1.330; O 1.187 -1.041 -1.357; O -1.707 -1.153 -0.787; O 0.247 -1.534 1.383; O -0.363 1.438 -1.455; H -1.555 0.291 2.043; H -2.177 1.245 0.961; H 1.183 -2.014 -1.167; H 0.875 -0.883 -2.291; H -1.595 -2.133 -0.859; H -2.040 -0.863 -1.682; H 0.467 -2.396 0.946; H -0.558 -1.637 1.963; H -0.110 1.076 -2.343; H -1.324 1.726 -1.554; O -3.828 1.481 0.574; H -4.102 0.541 0.731; H -4.344 2.032 1.181; O -2.579 -0.289 -3.172; H -2.840 0.612 -2.858; H -3.374 -0.694 -3.549; O 0.927 -3.501 -0.308; H 0.062 -3.868 -0.606; H 1.544 -4.243 -0.219; O -2.873 2.069 -1.894; H -3.067 2.979 -2.225; H -3.356 1.951 -1.043; O -3.393 4.594 -2.819; H -3.724 4.607 -3.732; H -2.600 5.152 -2.841; O -2.327 -1.544 5.481; H -2.499 -2.462 5.745; H -3.077 -1.044 5.841; O -3.945 -1.189 0.902; H -4.625 -1.850 0.631; H -3.220 -1.250 0.242; O -1.956 -1.215 2.792; H -2.794 -1.368 2.297; H -2.134 -1.350 3.754; O -1.645 -3.881 -1.036; H -1.899 -4.197 -1.918; H -2.256 -4.319 -0.421; O 1.363 0.353 -6.000; H 1.359 -0.414 -6.595; H 0.964 1.067 -6.523; O -5.889 -3.024 0.217; H -6.037 -3.112 -0.738; H -5.695 -3.926 0.517; O 0.143 -0.108 -3.600; H -0.814 -0.293 -3.720; H 0.541 0.053 -4.489"}, {"species": "[Ru(OH)₂(H₂O)₄]⁺", "spin": "doublet", "spins_tried": ["doublet"], "ωB97M-V_⟨S²⟩": 0.753, "coordination_number": 6, "shape": "octahedral", "opposite_each_other": ["H₂O and H₂O", "H₂O and OH", "H₂O and OH"], "bonds_to_the_centre": [{"donor": "OH", "B3LYP-D4_lengths_Å": [1.943, 1.943], "ωB97M-V_bond_orders": [0.69, 0.69]}, {"donor": "H₂O", "B3LYP-D4_lengths_Å": [2.113, 2.113, 2.158, 2.161], "ωB97M-V_bond_orders": [0.31, 0.31, 0.25, 0.25]}], "ωB97M-V_charges_e": {"Ru": 1.33, "H₂O, on average": 0.18, "OH, on average": -0.52}, "ωB97M-V_spin_on_the_centre": 0.84, "most_positive_proton": {"on": "O", "ωB97M-V_charge_e": 0.44, "B3LYP-D4_bond_length_Å": 0.973}, "ωB97M-V_levels_eV": {"highest filled": -8.914, "lowest empty": 0.023}, "ωB97M-V_dipole_D": 7.36, "ωB97M-V_SMD_solvation_energy_kJ_per_mol": -383.0, "B3LYP-D4_zero_point_energy_kJ_per_mol": 337.6, "symmetry_number": 2, "searched": {"relaxations by the learned potential": 396, "constitutions ranked by DFT": 10, "forms that DFT began to relax": 12}, "B3LYP-D4_harmonic_wavenumbers_cm⁻¹": "80 100 111 118 136 139 162 169 184 206 220 229 258 332 334 354 365 405 413 492 499 547 588 604 627 672 686 721 756 990 1003 1589 1593 1595 1598 3707 3710 3731 3734 3751 3753 3779 3780 3805 3808", "B3LYP-D4_atoms_Å": "Ru 0.000 0.000 0.000; O -0.901 1.620 -1.111; O 0.762 -1.371 1.147; O 1.480 1.308 0.752; O -1.300 0.621 1.607; O -1.503 -1.284 -0.745; O 1.038 -0.453 -1.579; H -0.840 2.495 -0.693; H -1.840 1.494 -1.329; H 0.308 -2.220 1.018; H 2.112 0.840 1.326; H 2.023 1.724 0.060; H -0.844 0.886 2.423; H -1.969 -0.031 1.877; H -1.195 -1.784 -1.521; H -1.796 -1.958 -0.106; H 1.920 -0.048 -1.545", "its_clusters_with_outer_waters": [{"hydrogen_bonds_given_to_the_outer_waters": 9, "hydrogen_bonds_taken_from_them": 5, "ωB97M-V_charge_on_them_e": 0.29, "B3LYP-D4_bonds_to_the_centre_Å": {"OH": [1.981, 2.001], "H₂O": [2.09, 2.109, 2.11, 2.123]}, "ωB97M-V_chemical_potential_less_that_with_no_outer_waters_kJ_per_mol": -50.7}, {"hydrogen_bonds_given_to_the_outer_waters": 9, "hydrogen_bonds_taken_from_them": 5, "ωB97M-V_charge_on_them_e": 0.26, "B3LYP-D4_bonds_to_the_centre_Å": {"OH": [1.984, 1.985], "H₂O": [2.098, 2.098, 2.109, 2.124]}, "ωB97M-V_chemical_potential_less_that_with_no_outer_waters_kJ_per_mol": -57.0}, {"hydrogen_bonds_given_to_the_outer_waters": 9, "hydrogen_bonds_taken_from_them": 5, "ωB97M-V_charge_on_them_e": 0.27, "B3LYP-D4_bonds_to_the_centre_Å": {"OH": [1.976, 2.005], "H₂O": [2.095, 2.098, 2.106, 2.133]}, "ωB97M-V_chemical_potential_less_that_with_no_outer_waters_kJ_per_mol": -47.0}], "the_first_cluster's_B3LYP-D4_atoms_Å": "Ru 0.000 0.000 0.000; O -1.288 1.409 -0.899; O 1.170 -1.323 0.896; O 1.444 1.477 0.427; O -0.899 0.476 1.826; O -1.461 -1.489 -0.393; O 0.829 -0.358 -1.786; H -1.220 2.351 -0.596; H -2.236 1.136 -0.876; H 1.018 -2.233 0.555; H 2.331 1.048 0.543; H 1.541 2.158 -0.289; H -0.824 1.436 2.090; H -1.850 0.201 1.942; H -1.141 -2.094 -1.107; H -1.636 -2.048 0.425; H 1.788 -0.223 -1.728; O -3.651 0.100 -0.680; H -3.028 -0.659 -0.759; H -4.323 -0.019 -1.368; O -0.755 3.064 2.459; H -0.714 3.488 1.569; H 0.083 3.291 2.889; O -0.780 3.942 -0.140; H -1.309 4.686 -0.464; H 0.063 3.946 -0.657; O -1.965 -2.818 1.843; H -1.206 -2.591 2.437; H -1.852 -3.773 1.638; O 1.466 3.346 -1.520; H 1.198 2.836 -2.333; H 2.252 3.860 -1.755; O 0.895 -3.989 -0.089; H 0.561 -3.714 -0.969; H 0.155 -4.489 0.313; O -0.093 -2.729 -2.365; H -0.375 -2.867 -3.281; H 0.360 -1.833 -2.320; O -1.301 -5.401 1.084; H -1.088 -6.046 1.777; H -1.866 -5.882 0.459; O -3.426 -0.415 2.087; H -3.155 -1.355 2.046; H -3.744 -0.215 1.182; O 3.537 -0.197 0.777; H 2.729 -0.782 0.880; H 3.955 -0.171 1.651; O 0.255 -2.095 3.307; H 0.029 -1.326 3.850; H 0.653 -1.713 2.477; O 0.640 1.718 -3.508; H 0.605 0.921 -2.913; H -0.284 1.910 -3.728"}], "run_times": ["a search by a learned potential (OrbMol-v2, with a cheap continuum), with single points by B3LYP-D4 in C-PCM water in PySCF, 6 runs (3 to 20 atoms): 18 to 328 s each on 8 vCPUs (AMD EPYC, Intel Xeon).", "relaxation of the likeliest forms by B3LYP-D4 in C-PCM water, in PySCF, 6 runs (17 atoms): 633 to 1,192 s each on 8 vCPUs (AMD EPYC).", "a search by a learned potential (OrbMol-v2, with a cheap continuum), with single points and forces by B3LYP-D4 in C-PCM water in PySCF, 3 runs (17 to 20 atoms): 139 to 179 s each on 8 vCPUs (AMD EPYC, Intel Xeon).", "relaxation of the likeliest forms by B3LYP-D4 in C-PCM water, in PySCF (3 atoms): 17 s on 4 vCPUs (AMD EPYC).", "vibrations by B3LYP-D4 in C-PCM water, in PySCF, 2 runs (2 to 3 atoms): 5 to 7 s each on 4 vCPUs (AMD EPYC).", "def2-TZVPD single points in PySCF, in four functionals in SMD water, and in ωB97M-V also in C-PCM and a vacuum, 15 runs (2 to 17 atoms): 5 to 746 s each on 4 vCPUs (AMD EPYC, Intel Xeon).", "vibrations by B3LYP-D4 in C-PCM water, in PySCF, 3 runs (17 atoms): 208 to 284 s each on 16 vCPUs (AMD EPYC, Intel Xeon).", "a search of outer waters by a learned potential (OrbMol-v2, with a cheap continuum), 6 runs (53 atoms): 584 to 1,242 s each on 32 vCPUs (AMD EPYC, Intel Xeon).", "relaxation with outer waters by B3LYP-D4 in C-PCM water, in PySCF, 6 runs (53 atoms): 919 to 1,361 s each on 16 vCPUs (AMD EPYC).", "vibrations with outer waters by B3LYP-D4 in C-PCM water, in PySCF, 18 runs (53 atoms): 1,294 to 3,653 s each on 32 vCPUs (AMD EPYC, Intel Xeon).", "def2-TZVPD single points in PySCF, in three functionals in SMD water, 6 runs (53 atoms): 1,462 to 2,001 s each on 16 vCPUs (AMD EPYC).", "relaxation by B3LYP-D4 in C-PCM water, in PySCF (2 atoms): 17 s on 4 vCPUs (AMD EPYC).", "ωB97M-V/def2-QZVPPD single point in SMD water, in PySCF, 2 runs (17 atoms): 174 to 197 s each on 8 vCPUs (AMD EPYC, Intel Xeon).", "ωB97M-V/def2-QZVPPD single point in SMD water, in PySCF, 2 runs (2 to 3 atoms): 5 to 8 s each on 4 vCPUs (AMD EPYC)."]}